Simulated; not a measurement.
{"series": "P on Si in 4H-SiC", "what_changes": "the dopant's concentration, and with it the shape of its ordered array", "about": "These values are gathered from the members' own records, and the series may have further members that aren't given here. A pair of members is compared in the methods that have both. The methods disagree on it if two put it in opposite orders, each by more than any stated margin, and it's otherwise too close to tell if one is within that margin. Signs are counted likewise. A percentage is null where the mean size is within the margin. Agreement between methods doesn't show that they're right.", "quantities": [{"quantity": "free electrons for each dopant, with holes negative", "methods_and_checks": ["Plane-wave PAW calculations in VASP 6.6.1 (our patched build) of ordered supercells with the undoped lattice, on r²SCAN's structures (with rVV10 in a layered host), with no spin–orbit coupling. Our own script unfolds their bands onto the host's."], "members": [{"member": "0.781% of the Si sites (3.8×10²⁰ cm⁻³)", "note": "It takes the site Si 2a, beside 4 C (quasi-cubic). Another site or form lies close, and the other methods might prefer it.", "r²SCAN": 1.0, "TASK": 1.0, "LAK": 1.0}, {"member": "1.56% of the Si sites (7.6×10²⁰ cm⁻³)", "note": "It takes the site Si 2a, beside 4 C (quasi-cubic). Another site or form lies close, and the other methods might prefer it.", "HSE06": 1.0, "r²SCAN": 1.0, "TASK": 1.0, "LAK": 1.0}, {"member": "2.08% of the Si sites (1.0×10²¹ cm⁻³)", "note": "It takes the site Si 2a, beside 4 C (quasi-cubic). Another site or form lies close, and the other methods might prefer it.", "HSE06": 1.0, "r²SCAN": 1.0, "TASK": 1.0, "LAK": 1.0}, {"member": "2.78% of the Si sites (1.3×10²¹ cm⁻³)", "note": "It takes the site Si 2a, beside 4 C (quasi-cubic). Another site or form lies close, and the other methods might prefer it. In HSE06, r²SCAN, TASK and LAK its effect on the Fermi level is uncertain.", "HSE06": 1.0, "r²SCAN": 1.0, "TASK": 1.0, "LAK": 1.0}, {"member": "6.25% of the Si sites (3.0×10²¹ cm⁻³)", "note": "It takes the site Si 2a, beside 4 C (quasi-cubic). Another site or form lies close, and the other methods might prefer it. In HSE06, r²SCAN, TASK and LAK its effect on the Fermi level is uncertain.", "HSE06": 1.0, "r²SCAN": 1.0, "TASK": 1.0, "LAK": 1.0}], "agreement": {"margin": 0.15, "all methods": {"on_each_member's_sign": {"agree": 5, "disagree": 0}, "on_each_pair's_order": {"agree": 0, "disagree": 0, "too_close_to_tell": 10}}, "TASK against r²SCAN": {"on_each_member's_sign": {"agree": 5, "disagree": 0}, "on_each_pair's_order": {"agree": 0, "disagree": 0, "too_close_to_tell": 10}, "mean_difference": 0.0, "mean_absolute_difference_as_percent_of_the_mean_size": 0.0, "mean_absolute_difference_in_changes_between_members_as_percent_of_their_mean_size": null}, "LAK against r²SCAN": {"on_each_member's_sign": {"agree": 5, "disagree": 0}, "on_each_pair's_order": {"agree": 0, "disagree": 0, "too_close_to_tell": 10}, "mean_difference": 0.0, "mean_absolute_difference_as_percent_of_the_mean_size": 0.0, "mean_absolute_difference_in_changes_between_members_as_percent_of_their_mean_size": null}, "HSE06 against r²SCAN": {"on_each_member's_sign": {"agree": 4, "disagree": 0}, "on_each_pair's_order": {"agree": 0, "disagree": 0, "too_close_to_tell": 6}, "mean_difference": 0.0, "mean_absolute_difference_as_percent_of_the_mean_size": 0.0, "mean_absolute_difference_in_changes_between_members_as_percent_of_their_mean_size": null}}}, {"quantity": "the change in the gap between the host's band edges, at the undoped lattice, in eV", "methods_and_checks": ["Plane-wave PAW calculations in VASP 6.6.1 (our patched build) of ordered supercells with the undoped lattice, on r²SCAN's structures (with rVV10 in a layered host), with no spin–orbit coupling. Our own script unfolds their bands onto the host's. None of these functionals has the carriers' dynamical screening, which narrows a real doped crystal's gap, and only the hybrid has part of their exchange. The gap's narrowing by carriers missed our check: for Si in β-Ga₂O₃ and Zn in GaAs, HSE06 gave only about 12% of that inferred from measurements, and the meta-GGAs about 5%. For 11 isovalent dopants in tetrahedral hosts and In₂O₃, HSE06's change of gap, with the lattice free, always had the measured sign, and a median error of 0.02 eV, or 18% (15 to 34% in the meta-GGAs). It missed our check on the differences between one host's dopants. The array's shape matters. For 147 dopants in two shapes of cell, scaled to one concentration, r²SCAN's change of gap differed by a median of 0.012 eV (28% of it), and for one in ten by over 0.04 eV, or more than its own size. The edges are the host's own, at Γ and at M, and each is the mean of any states that the dopant splits, at one k-point of the cell. Its own states, a split-off one or another valley may lie further into the gap."], "members": [{"member": "0.781% of the Si sites (3.8×10²⁰ cm⁻³)", "note": "It takes the site Si 2a, beside 4 C (quasi-cubic). Another site or form lies close, and the other methods might prefer it.", "r²SCAN": -0.018, "TASK": -0.026, "LAK": -0.027}, {"member": "1.56% of the Si sites (7.6×10²⁰ cm⁻³)", "note": "It takes the site Si 2a, beside 4 C (quasi-cubic). Another site or form lies close, and the other methods might prefer it.", "HSE06": -0.034, "r²SCAN": -0.022, "TASK": -0.036, "LAK": -0.037}, {"member": "2.08% of the Si sites (1.0×10²¹ cm⁻³)", "note": "It takes the site Si 2a, beside 4 C (quasi-cubic). Another site or form lies close, and the other methods might prefer it.", "HSE06": -0.028, "r²SCAN": -0.011, "TASK": -0.029, "LAK": -0.028}, {"member": "2.78% of the Si sites (1.3×10²¹ cm⁻³)", "note": "It takes the site Si 2a, beside 4 C (quasi-cubic). Another site or form lies close, and the other methods might prefer it. In HSE06, r²SCAN, TASK and LAK its effect on the Fermi level is uncertain.", "HSE06": -0.041, "r²SCAN": -0.021, "TASK": -0.046, "LAK": -0.044}, {"member": "6.25% of the Si sites (3.0×10²¹ cm⁻³)", "note": "It takes the site Si 2a, beside 4 C (quasi-cubic). Another site or form lies close, and the other methods might prefer it. In HSE06, r²SCAN, TASK and LAK its effect on the Fermi level is uncertain.", "HSE06": -0.101, "r²SCAN": -0.046, "TASK": -0.094, "LAK": -0.089}], "agreement": {"margin": 0.01, "all methods": {"on_each_member's_sign": {"agree": 5, "disagree": 0}, "on_each_pair's_order": {"agree": 4, "disagree": 0, "too_close_to_tell": 6}}, "TASK against r²SCAN": {"on_each_member's_sign": {"agree": 5, "disagree": 0}, "on_each_pair's_order": {"agree": 4, "disagree": 0, "too_close_to_tell": 6}, "mean_difference": -0.0226, "mean_absolute_difference_as_percent_of_the_mean_size": 95.8, "mean_absolute_difference_in_changes_between_members_as_percent_of_their_mean_size": 123.0}, "LAK against r²SCAN": {"on_each_member's_sign": {"agree": 5, "disagree": 0}, "on_each_pair's_order": {"agree": 4, "disagree": 0, "too_close_to_tell": 6}, "mean_difference": -0.0214, "mean_absolute_difference_as_percent_of_the_mean_size": 90.7, "mean_absolute_difference_in_changes_between_members_as_percent_of_their_mean_size": 102.7}, "HSE06 against r²SCAN": {"on_each_member's_sign": {"agree": 4, "disagree": 0}, "on_each_pair's_order": {"agree": 3, "disagree": 0, "too_close_to_tell": 3}, "mean_difference": -0.026, "mean_absolute_difference_as_percent_of_the_mean_size": 104.0, "mean_absolute_difference_in_changes_between_members_as_percent_of_their_mean_size": 124.5}}}, {"quantity": "the change in the gap once the lattice is free, in eV", "methods_and_checks": ["Plane-wave PAW calculations in VASP 6.6.1 (our patched build) of ordered supercells with the undoped lattice, on r²SCAN's structures (with rVV10 in a layered host), with no spin–orbit coupling. Our own script unfolds their bands onto the host's. None of these functionals has the carriers' dynamical screening, which narrows a real doped crystal's gap, and only the hybrid has part of their exchange. The gap's narrowing by carriers missed our check: for Si in β-Ga₂O₃ and Zn in GaAs, HSE06 gave only about 12% of that inferred from measurements, and the meta-GGAs about 5%. For 11 isovalent dopants in tetrahedral hosts and In₂O₃, HSE06's change of gap, with the lattice free, always had the measured sign, and a median error of 0.02 eV, or 18% (15 to 34% in the meta-GGAs). It missed our check on the differences between one host's dopants. The array's shape matters. For 147 dopants in two shapes of cell, scaled to one concentration, r²SCAN's change of gap differed by a median of 0.012 eV (28% of it), and for one in ten by over 0.04 eV, or more than its own size. The edges are the host's own, at Γ and at M, and each is the mean of any states that the dopant splits, at one k-point of the cell. Its own states, a split-off one or another valley may lie further into the gap. To that is added the undoped host's change of gap, in r²SCAN, under the strain that would free the doped cell."], "members": [{"member": "0.781% of the Si sites (3.8×10²⁰ cm⁻³)", "note": "It takes the site Si 2a, beside 4 C (quasi-cubic). Another site or form lies close, and the other methods might prefer it.", "r²SCAN": -0.017, "TASK": -0.026, "LAK": -0.026}, {"member": "1.56% of the Si sites (7.6×10²⁰ cm⁻³)", "note": "It takes the site Si 2a, beside 4 C (quasi-cubic). Another site or form lies close, and the other methods might prefer it.", "HSE06": -0.034, "r²SCAN": -0.022, "TASK": -0.035, "LAK": -0.036}, {"member": "2.08% of the Si sites (1.0×10²¹ cm⁻³)", "note": "It takes the site Si 2a, beside 4 C (quasi-cubic). Another site or form lies close, and the other methods might prefer it.", "HSE06": -0.028, "r²SCAN": -0.011, "TASK": -0.029, "LAK": -0.028}, {"member": "2.78% of the Si sites (1.3×10²¹ cm⁻³)", "note": "It takes the site Si 2a, beside 4 C (quasi-cubic). Another site or form lies close, and the other methods might prefer it. In HSE06, r²SCAN, TASK and LAK its effect on the Fermi level is uncertain.", "HSE06": -0.039, "r²SCAN": -0.019, "TASK": -0.044, "LAK": -0.041}, {"member": "6.25% of the Si sites (3.0×10²¹ cm⁻³)", "note": "It takes the site Si 2a, beside 4 C (quasi-cubic). Another site or form lies close, and the other methods might prefer it. In HSE06, r²SCAN, TASK and LAK its effect on the Fermi level is uncertain.", "HSE06": -0.091, "r²SCAN": -0.035, "TASK": -0.084, "LAK": -0.079}], "agreement": {"margin": 0.01, "all methods": {"on_each_member's_sign": {"agree": 5, "disagree": 0}, "on_each_pair's_order": {"agree": 4, "disagree": 0, "too_close_to_tell": 6}}, "TASK against r²SCAN": {"on_each_member's_sign": {"agree": 5, "disagree": 0}, "on_each_pair's_order": {"agree": 4, "disagree": 0, "too_close_to_tell": 6}, "mean_difference": -0.0228, "mean_absolute_difference_as_percent_of_the_mean_size": 109.6, "mean_absolute_difference_in_changes_between_members_as_percent_of_their_mean_size": 173.6}, "LAK against r²SCAN": {"on_each_member's_sign": {"agree": 5, "disagree": 0}, "on_each_pair's_order": {"agree": 4, "disagree": 0, "too_close_to_tell": 6}, "mean_difference": -0.0212, "mean_absolute_difference_as_percent_of_the_mean_size": 101.9, "mean_absolute_difference_in_changes_between_members_as_percent_of_their_mean_size": 147.2}, "HSE06 against r²SCAN": {"on_each_member's_sign": {"agree": 4, "disagree": 0}, "on_each_pair's_order": {"agree": 3, "disagree": 0, "too_close_to_tell": 3}, "mean_difference": -0.0262, "mean_absolute_difference_as_percent_of_the_mean_size": 120.7, "mean_absolute_difference_in_changes_between_members_as_percent_of_their_mean_size": 180.0}}}, {"quantity": "the Fermi level's depth into the conduction band, in eV", "methods_and_checks": ["Plane-wave PAW calculations in VASP 6.6.1 (our patched build) of ordered supercells with the undoped lattice, on r²SCAN's structures (with rVV10 in a layered host), with no spin–orbit coupling. Our own script unfolds their bands onto the host's. The rise of the absorption edge, or of the Fermi level over the valence edge, missed our check: for 10 donors in oxides and GaN, HSE06's was always above the measured one, by a median of 0.24 eV, or 82%, and the meta-GGAs' by 0.23 to 0.29 eV. It had the right order in 39 of the 41 pairs of one lab's samples that differ by over 0.05 eV. Between two shapes of cell, for 120 donors and acceptors in r²SCAN, the dopant's effect on the Fermi level differed by a median of 0.006 eV (2% of its depth), and for one in ten by over 0.04 eV (9%). Its effect on the mass differed by under 4% of the mass for nine in ten."], "members": [{"member": "0.781% of the Si sites (3.8×10²⁰ cm⁻³)", "note": "It takes the site Si 2a, beside 4 C (quasi-cubic). Another site or form lies close, and the other methods might prefer it.", "TASK": 0.242, "LAK": 0.203}, {"member": "1.56% of the Si sites (7.6×10²⁰ cm⁻³)", "note": "It takes the site Si 2a, beside 4 C (quasi-cubic). Another site or form lies close, and the other methods might prefer it.", "HSE06": 0.271, "TASK": 0.311, "LAK": 0.264}, {"member": "2.08% of the Si sites (1.0×10²¹ cm⁻³)", "note": "It takes the site Si 2a, beside 4 C (quasi-cubic). Another site or form lies close, and the other methods might prefer it.", "HSE06": 0.327, "TASK": 0.376, "LAK": 0.322}, {"member": "2.78% of the Si sites (1.3×10²¹ cm⁻³)", "note": "It takes the site Si 2a, beside 4 C (quasi-cubic). Another site or form lies close, and the other methods might prefer it. In HSE06, r²SCAN, TASK and LAK its effect on the Fermi level is uncertain.", "HSE06": 0.362, "TASK": 0.418, "LAK": 0.359}, {"member": "6.25% of the Si sites (3.0×10²¹ cm⁻³)", "note": "It takes the site Si 2a, beside 4 C (quasi-cubic). Another site or form lies close, and the other methods might prefer it. In HSE06, r²SCAN, TASK and LAK its effect on the Fermi level is uncertain.", "HSE06": 0.421, "TASK": 0.457, "LAK": 0.394}]}, {"quantity": "the electrons' optical mass, in free electron masses", "methods_and_checks": ["Plane-wave PAW calculations in VASP 6.6.1 (our patched build) of ordered supercells with the undoped lattice, on r²SCAN's structures (with rVV10 in a layered host), with no spin–orbit coupling. Our own script unfolds their bands onto the host's. The masses missed our check against measured plasma energies: for 10 pairs of host and dopant, HSE06's median error was 32%, and the meta-GGAs' 19 to 34%. In HSE06, Mo in In₂O₃ got no mass, and counts as a miss. P in Ge was within 1%, Sn in In₂O₃ about 10% too light, C in GaAs 45% too heavy, and Nb in SrTiO₃ 65% too light. Two labs' masses for Al in ZnO themselves differ by a factor of 1.8. Between two shapes of cell, for 120 donors and acceptors in r²SCAN, the dopant's effect on the Fermi level differed by a median of 0.006 eV (2% of its depth), and for one in ten by over 0.04 eV (9%). Its effect on the mass differed by under 4% of the mass for nine in ten."], "members": [{"member": "0.781% of the Si sites (3.8×10²⁰ cm⁻³)", "note": "It takes the site Si 2a, beside 4 C (quasi-cubic). Another site or form lies close, and the other methods might prefer it.", "r²SCAN": 0.411, "TASK": 0.388, "LAK": 0.424}, {"member": "1.56% of the Si sites (7.6×10²⁰ cm⁻³)", "note": "It takes the site Si 2a, beside 4 C (quasi-cubic). Another site or form lies close, and the other methods might prefer it.", "HSE06": 0.427, "r²SCAN": 0.441, "TASK": 0.424, "LAK": 0.454}, {"member": "2.08% of the Si sites (1.0×10²¹ cm⁻³)", "note": "It takes the site Si 2a, beside 4 C (quasi-cubic). Another site or form lies close, and the other methods might prefer it.", "HSE06": 0.428, "r²SCAN": 0.44, "TASK": 0.422, "LAK": 0.452}, {"member": "2.78% of the Si sites (1.3×10²¹ cm⁻³)", "note": "It takes the site Si 2a, beside 4 C (quasi-cubic). Another site or form lies close, and the other methods might prefer it. In HSE06, r²SCAN, TASK and LAK its effect on the Fermi level is uncertain.", "HSE06": 0.442, "r²SCAN": 0.451, "TASK": 0.434, "LAK": 0.462}, {"member": "6.25% of the Si sites (3.0×10²¹ cm⁻³)", "note": "It takes the site Si 2a, beside 4 C (quasi-cubic). Another site or form lies close, and the other methods might prefer it. In HSE06, r²SCAN, TASK and LAK its effect on the Fermi level is uncertain.", "HSE06": 0.488, "r²SCAN": 0.519, "TASK": 0.503, "LAK": 0.528}], "agreement": {"margin": 0.04, "all methods": {"on_each_member's_sign": {"agree": 5, "disagree": 0}, "on_each_pair's_order": {"agree": 4, "disagree": 0, "too_close_to_tell": 6}}, "TASK against r²SCAN": {"on_each_member's_sign": {"agree": 5, "disagree": 0}, "on_each_pair's_order": {"agree": 4, "disagree": 0, "too_close_to_tell": 6}, "mean_difference": -0.0182, "mean_absolute_difference_as_percent_of_the_mean_size": 4.0, "mean_absolute_difference_in_changes_between_members_as_percent_of_their_mean_size": 6.6}, "LAK against r²SCAN": {"on_each_member's_sign": {"agree": 5, "disagree": 0}, "on_each_pair's_order": {"agree": 4, "disagree": 0, "too_close_to_tell": 6}, "mean_difference": 0.0116, "mean_absolute_difference_as_percent_of_the_mean_size": 2.6, "mean_absolute_difference_in_changes_between_members_as_percent_of_their_mean_size": 4.4}, "HSE06 against r²SCAN": {"on_each_member's_sign": {"agree": 4, "disagree": 0}, "on_each_pair's_order": {"agree": 3, "disagree": 0, "too_close_to_tell": 3}, "mean_difference": -0.0165, "mean_absolute_difference_as_percent_of_the_mean_size": 3.6, "mean_absolute_difference_in_changes_between_members_as_percent_of_their_mean_size": 27.5}}}, {"quantity": "the electrons' optical mass over that of the undoped host's rigid bands with as many, less one, in %", "methods_and_checks": ["Plane-wave PAW calculations in VASP 6.6.1 (our patched build) of ordered supercells with the undoped lattice, on r²SCAN's structures (with rVV10 in a layered host), with no spin–orbit coupling. Our own script unfolds their bands onto the host's. Between two shapes of cell, for 120 donors and acceptors in r²SCAN, the dopant's effect on the Fermi level differed by a median of 0.006 eV (2% of its depth), and for one in ten by over 0.04 eV (9%). Its effect on the mass differed by under 4% of the mass for nine in ten."], "members": [{"member": "0.781% of the Si sites (3.8×10²⁰ cm⁻³)", "note": "It takes the site Si 2a, beside 4 C (quasi-cubic). Another site or form lies close, and the other methods might prefer it.", "r²SCAN": 1.0, "TASK": 0.0, "LAK": 1.0}, {"member": "1.56% of the Si sites (7.6×10²⁰ cm⁻³)", "note": "It takes the site Si 2a, beside 4 C (quasi-cubic). Another site or form lies close, and the other methods might prefer it.", "HSE06": 4.0, "r²SCAN": 5.0, "TASK": 4.0, "LAK": 5.0}, {"member": "2.08% of the Si sites (1.0×10²¹ cm⁻³)", "note": "It takes the site Si 2a, beside 4 C (quasi-cubic). Another site or form lies close, and the other methods might prefer it.", "HSE06": 2.0, "r²SCAN": 3.0, "TASK": 2.0, "LAK": 2.0}, {"member": "2.78% of the Si sites (1.3×10²¹ cm⁻³)", "note": "It takes the site Si 2a, beside 4 C (quasi-cubic). Another site or form lies close, and the other methods might prefer it. In HSE06, r²SCAN, TASK and LAK its effect on the Fermi level is uncertain.", "HSE06": 2.0, "r²SCAN": 2.0, "TASK": 2.0, "LAK": 2.0}, {"member": "6.25% of the Si sites (3.0×10²¹ cm⁻³)", "note": "It takes the site Si 2a, beside 4 C (quasi-cubic). Another site or form lies close, and the other methods might prefer it. In HSE06, r²SCAN, TASK and LAK its effect on the Fermi level is uncertain.", "HSE06": -2.0, "r²SCAN": 2.0, "TASK": 3.0, "LAK": 1.0}], "agreement": {"margin": 8.0, "all methods": {"on_each_member's_sign": {"agree": 0, "disagree": 0, "too_close_to_tell": 5}, "on_each_pair's_order": {"agree": 0, "disagree": 0, "too_close_to_tell": 10}}, "TASK against r²SCAN": {"on_each_member's_sign": {"agree": 0, "disagree": 0, "too_close_to_tell": 5}, "on_each_pair's_order": {"agree": 0, "disagree": 0, "too_close_to_tell": 10}, "mean_difference": -0.4, "mean_absolute_difference_as_percent_of_the_mean_size": null, "mean_absolute_difference_in_changes_between_members_as_percent_of_their_mean_size": null}, "LAK against r²SCAN": {"on_each_member's_sign": {"agree": 0, "disagree": 0, "too_close_to_tell": 5}, "on_each_pair's_order": {"agree": 0, "disagree": 0, "too_close_to_tell": 10}, "mean_difference": -0.4, "mean_absolute_difference_as_percent_of_the_mean_size": null, "mean_absolute_difference_in_changes_between_members_as_percent_of_their_mean_size": null}, "HSE06 against r²SCAN": {"on_each_member's_sign": {"agree": 0, "disagree": 0, "too_close_to_tell": 4}, "on_each_pair's_order": {"agree": 0, "disagree": 0, "too_close_to_tell": 6}, "mean_difference": -1.5, "mean_absolute_difference_as_percent_of_the_mean_size": null, "mean_absolute_difference_in_changes_between_members_as_percent_of_their_mean_size": null}}}, {"quantity": "the lattice's mean linear strain over the dopants' density, in Å³", "methods_and_checks": ["r²SCAN in VASP 6.6.1 (our patched build): the stress of an ordered supercell, relaxed at the undoped lattice, over the host's stiffness. Against measured lattices, for 17 dopants in Si, Ge, diamond, GaAs, GaSb and two oxides, the median error in the strain over the dopants' density was 0.25 Å³, or 9%, with every sign right, which passed our check. In those oxides, Nb's in SrTiO₃ was 1% too large, and Sn's in In₂O₃ 37% too small. It has no layered host."], "members": [{"member": "0.781% of the Si sites (3.8×10²⁰ cm⁻³)", "note": "It takes the site Si 2a, beside 4 C (quasi-cubic). Another site or form lies close, and the other methods might prefer it.", "r²SCAN": -0.65}, {"member": "1.56% of the Si sites (7.6×10²⁰ cm⁻³)", "note": "It takes the site Si 2a, beside 4 C (quasi-cubic). Another site or form lies close, and the other methods might prefer it.", "r²SCAN": -0.63}, {"member": "2.08% of the Si sites (1.0×10²¹ cm⁻³)", "note": "It takes the site Si 2a, beside 4 C (quasi-cubic). Another site or form lies close, and the other methods might prefer it.", "r²SCAN": -0.63}, {"member": "2.78% of the Si sites (1.3×10²¹ cm⁻³)", "note": "It takes the site Si 2a, beside 4 C (quasi-cubic). Another site or form lies close, and the other methods might prefer it. In HSE06, r²SCAN, TASK and LAK its effect on the Fermi level is uncertain.", "r²SCAN": -0.62}, {"member": "6.25% of the Si sites (3.0×10²¹ cm⁻³)", "note": "It takes the site Si 2a, beside 4 C (quasi-cubic). Another site or form lies close, and the other methods might prefer it. In HSE06, r²SCAN, TASK and LAK its effect on the Fermi level is uncertain.", "r²SCAN": -0.56}]}]}